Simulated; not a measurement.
{"material": "amorphous SiO₂/largely crystalline HfO₂ with an oxide layer of 75% B and 25% Lu", "family": "dipole layers between amorphous silica and largely crystalline hafnia", "design": {"dopant": "Lu", "codopant": "B", "share": 75}, "added_cations_1e14_per_cm2": {"B": 5.44, "Lu": 1.81}, "method": "Learned potentials made this structure. NEP89 quenched the two films, and PET-MAD relaxed them, and then, with every mass set to 25 u, melted the middle of the stack at 5000 K, held it at 3200 K for 4.5 ps, cooled it to 1400 K in 9 ps and then to 100 K, and relaxed it. r²SCAN at 500 eV (PAW, Γ point, dipole correction) then relaxed it for up to 12 steps, towards 0.12 eV/Å. Atoms tagged 0 stayed where the potentials put them, and those tagged 2 moved as one body. The undoped stacks' and crystalline oxides' values were calculated beforehand in the DFT code, with the same PAW files. A threshold shift is the vacuum step of a blank, which is the same stack with a layer of HfO₂, less this stack's.", "check_against_measurements": "This method missed its check: for six elements, differences between mean shifts were 0.32 V off, where 0.25 was allowed and predicting no change gives 0.44. That supports a large change's direction, and not its size. The other quantities are unchecked. No measured shift was compared for B. No measured shift was compared for Lu.", "limits": "There is no silicon channel, gate metal or fixed charge, and the layer was put at the interface by hand. The potentials have no explicit long-range electrostatics. PET-MAD's energies favour large dipoles more than r²SCAN's do, so it probably exaggerates differences between layers. The slab's free faces can set its gap. The melt's height is fixed by an assumed volume for each oxide, which the added thickness mostly repeats.", "note": "This is one small glass. Its step scatters from glass to glass by 0.6 to 1.2 V, depending on the layer, so only the mean of many is a prediction. A state's shares are as the DFT code divides it among the atoms, and another division would give other shares.", "zero_of_the_shifts": "The blank only adds HfO₂ to HfO₂, which should shift nothing, yet its vacuum step lies 0.26 ± 0.05 V from that of the stack with no layer, for an unknown cause. So the zero of these shifts is unsure by about that much, and those from the blank were mostly more negative than the measured ones. This layer's mean shift is negative from the blank and positive from the stack with no layer, so the calculation doesn't show which way it moves a threshold.", "threshold_shift_of_all_cells_V": {"mean": -0.133, "standard_error": 0.079, "cells": 128, "mean_from_the_stack_with_no_layer": 0.132}, "r2SCAN": {"vacuum_step_hafnia_less_silica_eV": -1.079, "slab_gap_eV": 4.147, "highest_filled_state_shares": {"O": 0.94, "Si": 0.0, "Hf": 0.04, "B": 0.02, "Lu": 0.0}, "lowest_empty_state_shares": {"O": 0.39, "Si": 0.0, "Hf": 0.59, "B": 0.01, "Lu": 0.01}, "threshold_shift_V": -0.623, "largest_force_left_eV_per_angstrom": 0.062, "dopants": {"B": {"effective_coordination_number": 2.9, "oxygen_bond_angstrom": 1.372, "share_of_its_oxygens_on_Si": 0.12, "share_of_its_oxygens_on_Hf": 0.82}, "Lu": {"effective_coordination_number": 4.87, "oxygen_bond_angstrom": 2.222, "share_of_its_oxygens_on_Si": 0.4, "share_of_its_oxygens_on_Hf": 0.6}}, "Si_O_Si_bridges": 44, "oxygens_on_one_Si": 8, "O_O_bonds": 0}, "structure_from_the_learned_potentials": {"cell_angstrom": [10.5, 10.5, 28.0], "elements": "O O O O O Si Si Si Si O Si Si O O O O O O O O Si Si O O Si Si O O O O Si O O Si Si O O Si O O Si Si Si Si O Si O O O O O O Si Si O O O Si O O O O O Si O O O O O Si O O Hf O Hf Hf Hf Hf O O O O O O O O O O O Hf O O O O O O O O O O O O O O Hf Hf Hf O O O O O Hf Hf Hf O O O O O Hf Hf Hf Hf Hf Hf O Hf O Hf Hf O O O O O Hf Hf O O Hf O O O O O O B O O B B B O O O Lu O O O Lu B B O", "tags": "01101001111001001110010101100011110000111111101110000111000000000011100122111121112121122122212112121221121221212121121212212222112211112122211211111111111111111111", "positions_angstrom": [[1.5, 6.109, 8.362], [9.376, 1.93, 11.975], [0.877, 9.568, 12.125], [9.453, 1.032, 5.035], [10.462, 7.005, 12.459], [4.208, 8.184, 6.04], [9.647, 2.476, 5.83], [10.266, 5.751, 13.501], [0.86, 8.021, 11.554], [3.515, 9.061, 9.889], [8.028, 4.943, 9.253], [3.072, 6.487, 8.229], [7.533, 4.379, 7.731], [9.546, 4.427, 12.697], [8.498, 3.562, 5.417], [2.8, 2.696, 7.354], [2.235, 1.612, 9.627], [0.717, 3.387, 10.864], [5.145, 7.562, 11.403], [9.347, 2.106, 7.393], [7.524, 4.675, 6.145], [9.682, 3.468, 11.364], [7.769, 8.031, 7.474], [3.29, 3.391, 11.369], [6.704, 9.218, 7.504], [0.088, 6.808, 8.727], [7.272, 7.013, 12.58], [3.265, 4.152, 5.27], [8.193, 6.123, 5.761], [9.105, 8.671, 5.234], [2.043, 2.434, 11.002], [5.428, 2.454, 12.503], [9.259, 0.605, 9.556], [5.911, 1.048, 11.935], [9.963, 10.041, 5.547], [0.976, 9.902, 5.027], [5.645, 8.907, 6.319], [2.952, 1.328, 8.219], [4.834, 0.288, 11.029], [7.223, 8.31, 17.062], [6.242, 6.323, 11.56], [3.689, 7.683, 10.74], [8.635, 0.681, 11.048], [4.462, 3.752, 12.469], [9.393, 5.82, 9.168], [2.338, 2.895, 5.798], [8.665, 9.827, 11.87], [3.651, 6.456, 9.712], [6.915, 5.772, 10.12], [3.351, 7.867, 7.393], [0.69, 3.065, 5.665], [9.98, 10.101, 7.169], [4.397, 5.188, 5.908], [4.734, 10.087, 9.577], [5.96, 9.224, 8.966], [5.354, 5.04, 12.078], [5.934, 4.643, 5.705], [2.359, 10.478, 5.642], [3.961, 5.355, 7.476], [3.424, 9.337, 5.22], [2.252, 0.192, 7.274], [2.692, 1.472, 5.048], [4.458, 0.77, 8.483], [8.807, 7.499, 6.367], [10.143, 7.243, 7.23], [4.354, 6.725, 5.293], [0.364, 7.859, 9.982], [8.576, 3.715, 10.216], [7.144, 1.272, 10.917], [9.003, 0.622, 7.95], [7.481, 0.161, 7.521], [2.411, 7.558, 11.72], [3.99, 4.9, 22.544], [5.14, 3.149, 22.969], [8.096, 8.504, 18.848], [5.185, 2.719, 17.608], [2.677, 5.148, 18.769], [3.679, 9.946, 16.181], [10.39, 3.159, 22.973], [9.379, 10.09, 19.05], [6.915, 4.144, 16.877], [0.771, 0.512, 14.07], [2.698, 3.157, 22.92], [1.304, 5.069, 16.973], [5.461, 4.9, 21.155], [8.989, 3.164, 19.033], [9.905, 8.228, 17.549], [5.46, 8.402, 21.152], [10.387, 10.158, 22.968], [6.606, 0.913, 15.263], [7.945, 10.156, 22.918], [7.987, 8.406, 20.961], [5.462, 1.403, 21.15], [9.115, 3.547, 15.986], [2.696, 10.154, 22.915], [4.668, 1.316, 16.094], [1.238, 7.593, 15.413], [2.74, 1.409, 20.96], [4.15, 6.482, 18.869], [2.738, 8.407, 20.956], [6.27, 0.152, 13.237], [5.138, 10.152, 22.965], [5.135, 6.65, 22.968], [6.932, 10.112, 19.326], [2.655, 4.641, 15.307], [1.326, 10.158, 21.442], [3.374, 8.305, 19.017], [7.989, 4.904, 20.963], [10.386, 6.655, 22.969], [7.259, 2.842, 14.84], [7.944, 6.659, 22.918], [8.446, 0.302, 14.779], [6.579, 3.153, 21.443], [8.262, 1.232, 18.827], [1.329, 3.159, 21.444], [7.15, 6.671, 19.31], [1.64, 6.772, 19.276], [7.99, 1.408, 20.962], [10.096, 1.405, 17.537], [7.948, 3.156, 22.92], [7.713, 4.815, 18.79], [3.988, 8.402, 22.541], [9.239, 8.405, 22.546], [10.489, 3.43, 17.725], [6.575, 6.652, 21.444], [9.242, 4.905, 22.547], [2.694, 6.657, 22.911], [3.994, 1.402, 22.544], [1.372, 3.482, 19.191], [0.529, 10.027, 17.78], [6.577, 10.154, 21.443], [0.21, 8.407, 21.156], [3.314, 6.475, 15.271], [6.397, 3.219, 19.259], [1.005, 2.546, 15.29], [9.398, 5.371, 17.859], [9.242, 1.408, 22.547], [10.389, 6.604, 16.485], [0.212, 1.411, 21.157], [2.739, 4.902, 20.958], [1.324, 6.656, 21.44], [1.86, 0.513, 16.195], [1.81, 1.298, 12.143], [0.21, 4.906, 21.154], [3.782, 4.102, 17.102], [1.454, 10.166, 19.413], [4.888, 8.843, 17.468], [1.316, 1.236, 15.188], [3.18, 8.789, 14.712], [1.118, 5.102, 14.082], [6.038, 8.8, 16.715], [3.583, 0.994, 19.741], [1.178, 0.246, 12.742], [3.818, 3.869, 13.931], [7.003, 1.422, 17.219], [2.38, 8.94, 17.406], [9.453, 2.138, 14.337], [3.875, 1.996, 18.887], [4.003, 10.24, 19.624], [5.895, 9.44, 15.479], [7.662, 8.923, 13.411], [7.739, 3.576, 15.932], [2.566, 7.614, 15.115], [9.38, 6.291, 14.762]]}, "structure_after_r2SCAN": {"cell_angstrom": [10.5, 10.5, 28.0], "elements": "O O O O O Si Si Si Si O Si Si O O O O O O O O Si Si O O Si Si O O O O Si O O Si Si O O Si O O Si Si Si Si O Si O O O O O O Si Si O O O Si O O O O O Si O O O O O Si O O Hf O Hf Hf Hf Hf O O O O O O O O O O O Hf O O O O O O O O O O O O O O Hf Hf Hf O O O O O Hf Hf Hf O O O O O Hf Hf Hf Hf Hf Hf O Hf O Hf Hf O O O O O Hf Hf O O Hf O O O O O O B O O B B B O O O Lu O O O Lu B B O", "tags": "01101001111001001110010101100011110000111111101110000111000000000011100122111121112121122122212112121221121221212121121212212222112211112122211211111111111111111111", "positions_angstrom": [[1.5, 6.109, 8.362], [9.316, 1.787, 11.916], [0.91, 9.499, 12.018], [9.453, 1.032, 5.035], [10.46, 6.902, 12.337], [4.208, 8.184, 6.04], [9.647, 2.476, 5.83], [10.254, 5.585, 13.301], [0.872, 7.942, 11.49], [3.485, 9.005, 9.861], [8.039, 4.886, 9.233], [3.072, 6.487, 8.229], [7.533, 4.379, 7.731], [9.45, 4.373, 12.488], [8.498, 3.562, 5.417], [2.8, 2.696, 7.354], [2.163, 1.496, 9.591], [0.668, 3.247, 10.819], [5.184, 7.547, 11.364], [9.347, 2.106, 7.393], [7.524, 4.675, 6.145], [9.622, 3.326, 11.271], [7.769, 8.031, 7.474], [3.286, 3.292, 11.198], [6.704, 9.218, 7.504], [0.078, 6.781, 8.715], [7.287, 6.798, 12.514], [3.265, 4.152, 5.27], [8.193, 6.123, 5.761], [9.105, 8.671, 5.234], [2.015, 2.342, 10.944], [5.621, 2.482, 12.125], [9.383, 0.538, 9.519], [5.959, 0.984, 11.725], [9.963, 10.041, 5.547], [0.976, 9.902, 5.027], [5.645, 8.907, 6.319], [2.952, 1.328, 8.219], [4.757, 0.251, 10.98], [7.312, 7.961, 16.641], [6.209, 6.234, 11.485], [3.706, 7.644, 10.73], [8.663, 0.51, 10.96], [4.494, 3.626, 12.258], [9.406, 5.766, 9.169], [2.338, 2.895, 5.798], [8.707, 9.652, 11.765], [3.68, 6.422, 9.696], [6.898, 5.696, 10.065], [3.351, 7.867, 7.393], [0.69, 3.065, 5.665], [9.98, 10.101, 7.169], [4.397, 5.188, 5.908], [4.688, 10.041, 9.536], [5.932, 9.191, 8.946], [5.222, 5.028, 11.969], [5.934, 4.643, 5.705], [2.359, 10.478, 5.642], [3.961, 5.355, 7.476], [3.424, 9.337, 5.22], [2.252, 0.192, 7.274], [2.692, 1.472, 5.048], [4.458, 0.77, 8.483], [8.807, 7.499, 6.367], [10.143, 7.243, 7.23], [4.354, 6.725, 5.293], [0.361, 7.85, 9.931], [8.547, 3.582, 10.101], [7.168, 1.016, 10.662], [9.003, 0.622, 7.95], [7.481, 0.161, 7.521], [2.418, 7.472, 11.688], [4.068, 4.542, 22.151], [5.218, 2.791, 22.576], [8.162, 8.173, 18.462], [5.241, 2.445, 17.274], [2.774, 4.795, 18.417], [3.75, 9.612, 15.872], [10.468, 2.801, 22.58], [9.448, 9.784, 18.679], [6.964, 3.874, 16.519], [0.865, 0.34, 14.01], [2.776, 2.799, 22.527], [1.408, 4.792, 16.666], [5.538, 4.543, 20.762], [9.089, 2.816, 18.634], [9.972, 7.913, 17.249], [5.537, 8.044, 20.76], [10.464, 9.8, 22.575], [6.617, 0.632, 15.016], [8.022, 9.798, 22.525], [8.064, 8.048, 20.568], [5.539, 1.046, 20.757], [9.167, 3.304, 15.651], [2.773, 9.796, 22.522], [4.722, 1.0, 15.804], [1.254, 7.336, 15.029], [2.817, 1.051, 20.567], [4.237, 6.132, 18.531], [2.815, 8.05, 20.563], [6.332, 0.088, 13.014], [5.215, 9.795, 22.572], [5.213, 6.293, 22.575], [6.997, 9.758, 18.922], [2.686, 4.402, 14.999], [1.403, 9.801, 21.049], [3.44, 7.943, 18.63], [8.066, 4.547, 20.57], [10.464, 6.297, 22.576], [7.33, 2.5, 14.541], [8.021, 6.301, 22.526], [8.47, -0.089, 14.645], [6.656, 2.795, 21.05], [8.338, 0.911, 18.459], [1.406, 2.801, 21.052], [7.236, 6.33, 18.918], [1.72, 6.43, 18.881], [8.068, 1.05, 20.569], [10.109, 1.067, 17.05], [8.025, 2.798, 22.527], [7.821, 4.483, 18.414], [4.066, 8.044, 22.148], [9.316, 8.048, 22.153], [10.599, 3.11, 17.332], [6.652, 6.294, 21.051], [9.319, 4.547, 22.154], [2.772, 6.3, 22.518], [4.071, 1.044, 22.151], [1.452, 3.115, 18.81], [0.587, 9.704, 17.418], [6.654, 9.796, 21.05], [0.287, 8.05, 20.763], [3.341, 6.232, 14.838], [6.482, 2.904, 18.895], [1.148, 2.383, 15.214], [9.522, 5.049, 17.543], [9.32, 1.05, 22.154], [10.494, 6.319, 16.214], [0.289, 1.053, 20.764], [2.817, 4.545, 20.565], [1.401, 6.299, 21.047], [2.037, 0.32, 16.055], [1.846, 1.229, 12.12], [0.287, 4.549, 20.761], [3.853, 3.836, 16.763], [1.523, 9.845, 19.025], [4.962, 8.421, 17.07], [1.463, 1.076, 15.104], [3.182, 8.572, 14.356], [1.105, 4.856, 13.81], [6.108, 8.415, 16.318], [3.634, 0.674, 19.339], [1.246, 0.134, 12.661], [3.88, 3.512, 13.729], [7.032, 1.154, 16.925], [2.427, 8.564, 17.02], [9.51, 1.712, 14.245], [3.946, 1.733, 18.554], [4.048, 9.927, 19.14], [5.943, 9.105, 15.096], [7.66, 8.708, 13.301], [7.793, 3.311, 15.589], [2.577, 7.368, 14.715], [9.38, 6.083, 14.581]]}, "run_times": ["melt and quench of 2 cells with the learned potential PET-MAD, 64 runs (164 atoms): 1,990 to 3,538 s each on 4 vCPUs (AMD EPYC, Intel Xeon).", "r²SCAN relaxation, 128 runs (164 atoms): 103 to 1,039 s each on 16 vCPUs (AMD EPYC, Intel Xeon).", "HSE06 single point, 4 runs (164 atoms): 439 to 869 s each on 16 vCPUs (AMD EPYC, Intel Xeon)."]}